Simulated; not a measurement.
{"formula": "Hf2Zr4Ti", "space_group": "C2/m", "property": "magnetic ground state among collinear orders", "method": {"name": "r²SCAN", "program": "dft", "known_error": "On metals with no moment on V to Ni or in an f shell in our tests, it told rightly whether a magnet has a net moment or is an antiferromagnet in 4 of 7, gave moments to 7 of 18 that have no magnetic order, and made weak magnets' moments several times too large. Its competing phases and elements may have used any of our builds. Put on one zero, their energies agreed within 0.13 meV per atom in nine of ten, but about one magnetic run in fifty ended in another state."}, "notes": ["The moments are spins alone, and a site's is that within a sphere whose radius is about 0.4 of its atom's shortest bond.", "A label such as Zr1 counts that element's sites, in the structure's order.", "The values with spin–orbit coupling rest on a further run, with no atom moved and the spins started along c. All the others leave it out.", "r²SCAN can give a metal moments that are too large, or that the real one lacks, and can choose the wrong order."], "caution": "Some of these results are doubtful; see the notes after them.", "structure": {"cell": {"a": 10.513, "b": 3.19, "c": 9.325, "beta": 94.68}, "sites": [["Hf", "4i", 0.1425, 0, 0.5666], ["Zr", "4i", 0.2928, 0, 0.1399], ["Zr", "4i", 0.4289, 0, 0.7219], ["Ti", "2a", 0, 0, 0]], "relaxed_in": "r²SCAN", "starting_structure": "a calculated one from the Alexandria database"}, "values": {"magnetic_order": "antiferromagnetic", "kind_of_order_is_decided_in_this_method": true, "net_moment_μB_per_formula_unit": 0.0, "site_moments_μB": {"Zr1": [0.03, -0.03], "Ti": [0.82, -0.82]}, "with_spin_orbit": {"sizes_of_spin_moments_μB": {"Ti": 0.81}}, "without_it_on_the_same_k_points": {"sizes_of_spin_moments_μB": {"Ti": 0.81}}, "list_of_orders": [{"order": "the ground state's order (spins opposed in all of the Ti–Ti pairs at 3.17 Å and all at 9.38 Å)", "energy_meV_per_magnetic_atom": -13.9}, {"order": "spins opposed in all of the Ti–Ti pairs at 3.17 Å and none at 9.38 Å", "energy_meV_per_magnetic_atom": -12.6}, {"order": "parallel spins (0.3 μB on Ti)", "energy_meV_per_magnetic_atom": 0}, {"order": "spins opposed in none of the Ti–Ti pairs at 3.17 Å and all at 9.38 Å (0.3 μB on Ti)", "energy_meV_per_magnetic_atom": 1.2}]}, "ground_state": {"method": "r²SCAN", "program": "dft", "energy_above_hull_meV_per_atom": 117}, "notes_on_the_results": {"notes": ["By their coarse meshes of k-points, the list's energies can be several meV off.", "Spins are opposed in all of the Ti–Ti pairs at 3.19 Å. The spins form alternating (1 1 −1) layers, 2.9 Å apart.", "This is the lowest state found from seven collinear starts. The list's distances and energies, per Ti, are from rougher runs with fewer k-points, on the structure relaxed from parallel spins. With the two compared states relaxed and with the full k-points, this state lies 16.9 meV per Ti below parallel spins. The list leaves out the state without moments, which lies at +4.8."]}}